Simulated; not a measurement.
{"reaction": "Ta(NEtMe)5 + H2O → Ta(NEtMe)4(OH) + HNEtMe", "what": "Exchange of NEtMe in pentakis(ethylmethylamido)tantalum with H2O, in the gas", "ligands": {"NEtMe": "ethylmethylamido", "OH": "hydroxo"}, "about": "Each species is calculated as one uncharged molecule in vacuum, in its lowest form found, whatever its form in a real solid, liquid or vapour. Molecules are chosen to fill series, and some have never been made.", "series": ["Exchange of X in TaX5 with H2O, in the gas", "Exchange of NEtMe in Ta(NEtMe)5 with a co-reactant, in the gas"], "method": {"program": "The DFT code, in Gaussian basis sets, with all electrons and scalar relativity (X2C).", "structures": "Shapes, conformers and spins were searched with the learned potential OrbMol-v2. The lowest few of each spin were then relaxed in PBE0-D3(BJ), which also gave the harmonic vibrations. That used x2c-TZVPPall on C and H, and the energies' basis on other atoms.", "energies": "Single points on those structures, each with a search for lower electronic states, in x2c-TZVPPall (quadruple zeta from K on) with added diffuse functions, and with no counterpoise correction. Open shells are unrestricted, and so is a singlet where that lowers it. Each species has the spin that is lowest in ωB97M-V, which is the main method. ωB97M(2) is a double hybrid.", "thermal_terms": "An ideal gas at 1 bar, of rigid rotors with PBE0-D3(BJ)'s unscaled harmonic vibrations. The entropy of modes under about 100 cm⁻¹ is damped by Grimme's formula. Only one conformer counts, so entropies and free energies of floppy molecules are rough. All the methods share these terms, and the spin–orbit shift.", "charges_and_bond_orders": "Intrinsic charges and spin populations come from the DFT code's own form of intrinsic atomic orbitals, and bond orders are Wiberg–Mayer indices in similar orbitals.", "spin_orbit_coupling": "Its shift is that of self-consistent two-component PBE0, in a triple-zeta basis with spin–orbit core potentials on heavy atoms. A light degenerate radical has its first-order lowering instead, and a free F, Cl or Br atom has its hydride's shift plus that lowering (an atom's from the DFT code's built-in PBE atom)."}, "check_against_measurements": "This reaction counts as unchecked, as the check had too few cases like it. On 30 measured exchange enthalpies (nearly all the mean, per ligand, of replacing all of a centre's halides, methyls or hydrides with HF or water), ωB97M-V is off by a mean of 5 kJ/mol (11%), and passes the marks that were set beforehand.", "check_of_the_search": "Of 139 random reactions that were searched again, with 2.5 times the effort and other random starts, 0 of 263 species and 2 of 32 saddles came out over 4 kJ/mol lower. The largest fall in a barrier was 41 kJ/mol (13%). The reaction enthalpies moved by a mean of 0.1 kJ/mol (0.04%). That leaves out 1 whose repeat hadn't ended.", "products_less_reactants": {"enthalpy_at_298_K_kJ_per_mol": {"ωB97M-V": -49.2, "PBE0-D3(BJ)": -49.5, "r²SCAN-D4": -56.6, "ωB97M(2)": -44.6}, "agreement": "The 4 values agree on its sign. They span 12 kJ/mol, or 24% of ωB97M-V's.", "its_parts_kJ_per_mol": {"ωB97M-V electronic energy": -50.5, "spin–orbit shift": 0.2, "PBE0-D3(BJ) zero-point energy": 3.1, "heating to 298 K": -2.0}, "PBE0-D3(BJ)_entropy_at_298_K_J_per_mol_K": 62, "ωB97M-V_Gibbs_energy_at_1_bar_kJ_per_mol": {"298 K": -68, "500 K": -79, "700 K": -90}, "D3(BJ)_dispersion's_part_of_PBE0's_value_kJ_per_mol": 28.6}, "barrier": {"path": "One step, in the reactant's spin, in which one molecule of the co-reactant binds to the centre, and passes a hydrogen to the leaving ligand's donor atom. No other mechanism was searched, and one may be faster. Any complex of the two reactants isn't calculated here. Where a Lewis acid meets a base such as NH3 or H2O, the barrier from their complex can be higher by 100 kJ/mol or more.", "search": "It's the lowest found in 48 tries with the learned potential OrbMol-v2, refined in PBE0-D3(BJ). Only the potential's own saddle, which lies close by, was followed downhill to both sides.", "check_against_measurements": "This kind of step is unchecked, as the check had no such case. A check on 9 measured activation energies (of β-hydride elimination from alkyls of B, Al and Ga, and of the decay of SiH4, Si2H6 and GeH4) missed its marks, as only 5 gave a saddle in PBE0. With ωB97M-V added for such saddles, 9 of the same cases give one, and ωB97M-V is off by a mean of 10 kJ/mol (6.3%), and most on Si2H6, whose saddle lies under its products. Its changes between like molecules are 83% off, and too few are clear for a verdict.", "notes": ["The saddle lies below the separate reactants, which first bind to each other."], "from_the_separate_reactants_to_the_saddle_without_tunnelling": {"enthalpy_at_298_K_kJ_per_mol": {"ωB97M-V": -8.0, "PBE0-D3(BJ)": -6.3, "r²SCAN-D4": -15.4, "ωB97M(2)": -7.2}, "agreement": "The 4 values agree on its sign. They span 9 kJ/mol, or 114% of ωB97M-V's.", "its_parts_kJ_per_mol": {"ωB97M-V electronic energy": -5.1, "spin–orbit shift": 0.7, "PBE0-D3(BJ) zero-point energy": 2.5, "heating to 298 K": -6.1}, "PBE0-D3(BJ)_entropy_at_298_K_J_per_mol_K": -166, "ωB97M-V_Gibbs_energy_at_1_bar_kJ_per_mol": {"298 K": 42, "500 K": 75, "700 K": 108}, "D3(BJ)_dispersion's_part_of_PBE0's_value_kJ_per_mol": -14.0}, "saddle_in_PBE0-D3(BJ)": {"imaginary_wavenumber_cm⁻¹": 637, "breaking": [{"bond": "O–H", "length_Å": 1.115, "order": 0.5}, {"bond": "Ta–N", "length_Å": 2.242, "order": 0.47}], "forming": [{"bond": "N–H", "length_Å": 1.431, "order": 0.32}, {"bond": "Ta–O", "length_Å": 2.304, "order": 0.29}], "moving_hydrogen's_intrinsic_charge_e": 0.33, "centre's_intrinsic_charge_e": 1.59, "atoms_Å": "Ta 0.000 0.000 0.000; C 2.955 2.585 -0.889; C 2.799 1.070 -0.849; N 1.917 0.594 0.204; C 2.553 0.765 1.497; H 1.981 3.067 -0.997; H 3.580 2.876 -1.736; H 3.423 2.979 0.015; H 3.792 0.612 -0.724; H 2.408 0.734 -1.806; H 3.513 0.231 1.517; H 1.926 0.372 2.292; H 2.763 1.816 1.727; C -0.259 -0.282 3.992; C -1.164 0.135 2.842; N -0.472 0.846 1.782; C -0.293 2.238 2.115; H 0.254 0.575 4.434; H 0.497 -0.988 3.646; H -0.839 -0.765 4.782; H -1.976 0.765 3.236; H -1.649 -0.754 2.437; H 0.195 2.358 3.091; H -1.255 2.769 2.166; H 0.316 2.739 1.366; C 0.529 -2.644 -2.849; C 1.243 -1.392 -2.362; N 0.336 -0.310 -2.006; C -0.077 0.406 -3.185; H -0.112 -3.042 -2.062; H 1.247 -3.417 -3.133; H -0.094 -2.436 -3.721; H 1.944 -1.048 -3.138; H 1.862 -1.644 -1.498; H -1.003 0.959 -3.025; H -0.272 -0.273 -4.024; H 0.692 1.116 -3.534; C 1.626 -3.839 0.508; C 1.239 -2.536 1.193; N 0.061 -1.881 0.646; C -1.125 -2.699 0.779; H 2.536 -4.236 0.964; H 1.817 -3.688 -0.555; H 0.852 -4.600 0.608; H 1.068 -2.742 2.261; H 2.077 -1.841 1.137; H -1.100 -3.580 0.128; H -2.015 -2.128 0.524; H -1.234 -3.057 1.813; C -4.332 1.356 -0.315; C -3.217 0.550 0.335; N -2.163 0.119 -0.577; C -2.711 -0.736 -1.614; H -4.907 0.772 -1.035; H -5.028 1.714 0.447; H -3.924 2.228 -0.833; H -3.661 -0.325 0.838; H -2.759 1.160 1.112; H -3.358 -0.198 -2.317; H -3.323 -1.541 -1.179; H -1.910 -1.203 -2.182; O -0.686 2.057 -0.779; H -1.538 1.355 -0.938; H -0.301 2.316 -1.617"}}, "rates": {"method": "Transition-state theory for this one path, with no tunnelling or recrossing, for a free precursor molecule in 100 Pa of the co-reactant. It's capped where the step or its reverse would outrun the collisions of hard spheres 5 Å across. Where the two bind by over about 90 kJ/mol, most of the precursor can be held as their complex, and reacts more slowly than this. It's the forward rate alone, in the high-pressure limit, so a small molecule at a reactor's pressure can be far slower, and a surface far faster. The rates aren't checked against measurements, and an error of 10 kJ/mol changes one 8-fold at 300 °C. The methods share their entropies, whose error can be tenfold too, and isn't in the spread.", "200 °C": {"log10_of_the_rate_per_s": {"ωB97M-V": 2.2, "PBE0-D3(BJ)": 2.0, "r²SCAN-D4": 3.0, "ωB97M(2)": 2.1}, "spread_across_methods_in_powers_of_ten": 1.0, "in_ωB97M-V": {"set_by": "the saddle", "ΔH_kJ_per_mol": -8, "log10_of_the_prefactor_of_exp(−ΔH/RT)_per_s": 1.3}}, "300 °C": {"log10_of_the_rate_per_s": {"ωB97M-V": 2.1, "PBE0-D3(BJ)": 2.0, "r²SCAN-D4": 2.8, "ωB97M(2)": 2.0}, "spread_across_methods_in_powers_of_ten": 0.8, "in_ωB97M-V": {"set_by": "the saddle", "ΔH_kJ_per_mol": -8, "log10_of_the_prefactor_of_exp(−ΔH/RT)_per_s": 1.4}}, "400 °C": {"log10_of_the_rate_per_s": {"ωB97M-V": 2.1, "PBE0-D3(BJ)": 2.0, "r²SCAN-D4": 2.7, "ωB97M(2)": 2.0}, "spread_across_methods_in_powers_of_ten": 0.7, "in_ωB97M-V": {"set_by": "the saddle", "ΔH_kJ_per_mol": -7, "log10_of_the_prefactor_of_exp(−ΔH/RT)_per_s": 1.5}}}, "species": [{"species": "Ta(NEtMe)5", "name": "pentakis(ethylmethylamido)tantalum", "formula": "C15H40N5Ta", "spin": "singlet", "starts_relaxed": {"by the learned potential": 60, "by DFT, until clearly higher": 2}, "in_PBE0-D3(BJ)": {"bonds_to_the_centre": [{"ligand": "NEtMe", "count": 4, "distances_Å": {"Ta–N": 2.04}, "bond_order": 0.92, "relaxed_force_constant_N_per_m": 271, "ligand's_intrinsic_charge_e": -0.31}, {"ligand": "NEtMe", "count": 1, "distances_Å": {"Ta–N": 1.977}, "bond_order": 1.01, "relaxed_force_constant_N_per_m": 355, "ligand's_intrinsic_charge_e": -0.25}], "angles_degrees": {"N–Ta–N": [86, 103, 104, 107, 146, 153]}, "centre's_charge_e": {"intrinsic": 1.52, "Bader": 2.68}, "dipole_moment_D": 0.83, "highest_filled_level_eV": -5.45, "orbital_gap_eV": 5.16, "zero_point_energy_kJ_per_mol": 1453.5, "entropy_at_298_K_J_per_mol_K": 787, "strongest_harmonic_infrared_bands_[cm⁻¹,km/mol]": [[1022, 457], [2963, 196], [2976, 413], [2999, 264], [3113, 177]], "atoms_Å": "Ta 0.000 0.000 0.000; C 2.064 3.113 -1.137; C 2.464 1.647 -1.044; N 1.814 0.933 0.040; C 2.551 1.132 1.272; H 0.997 3.201 -1.354; H 2.614 3.618 -1.934; H 2.265 3.648 -0.206; H 3.553 1.579 -0.918; H 2.224 1.162 -1.988; H 3.550 0.681 1.194; H 2.036 0.672 2.115; H 2.697 2.192 1.515; C -0.332 -0.128 3.898; C -1.186 0.359 2.737; N -0.415 1.026 1.703; C -0.196 2.415 2.003; H 0.225 0.693 4.355; H 0.387 -0.872 3.550; H -0.951 -0.585 4.674; H -1.967 1.034 3.119; H -1.719 -0.493 2.303; H 0.312 2.560 2.967; H -1.144 2.972 2.057; H 0.416 2.881 1.232; C 0.699 -2.359 -3.049; C 1.286 -1.064 -2.506; N 0.276 -0.147 -2.008; C -0.286 0.656 -3.059; H 0.180 -2.899 -2.255; H 1.481 -3.007 -3.451; H -0.017 -2.164 -3.851; H 1.881 -0.578 -3.294; H 1.992 -1.296 -1.703; H -1.071 1.303 -2.668; H -0.724 0.047 -3.862; H 0.474 1.301 -3.528; C 2.083 -3.550 0.394; C 1.544 -2.343 1.146; N 0.271 -1.846 0.654; C -0.816 -2.783 0.831; H 3.057 -3.834 0.797; H 2.203 -3.328 -0.667; H 1.425 -4.415 0.487; H 1.440 -2.602 2.211; H 2.275 -1.535 1.092; H -0.686 -3.690 0.230; H -1.763 -2.329 0.544; H -0.895 -3.090 1.884; C -2.946 2.452 -0.814; C -2.907 1.204 0.056; N -1.987 0.188 -0.421; C -2.626 -0.626 -1.435; H -3.202 2.218 -1.850; H -3.687 3.164 -0.442; H -1.971 2.946 -0.810; H -3.917 0.775 0.113; H -2.629 1.493 1.067; H -3.023 -0.035 -2.271; H -3.474 -1.176 -1.002; H -1.929 -1.352 -1.851"}}, {"species": "H2O", "name": "water", "formula": "H2O", "smiles": "O", "spin": "singlet"}, {"species": "Ta(NEtMe)4(OH)", "name": "tetrakis(ethylmethylamido)(hydroxo)tantalum", "formula": "C12H33N4OTa", "spin": "singlet", "starts_relaxed": {"by the learned potential": 52, "by DFT, until clearly higher": 3}, "in_PBE0-D3(BJ)": {"bonds_to_the_centre": [{"ligand": "NEtMe", "count": 2, "distances_Å": {"Ta–N": 1.986}, "bond_order": 1.03, "relaxed_force_constant_N_per_m": 329, "ligand's_intrinsic_charge_e": -0.25}, {"ligand": "NEtMe", "count": 1, "distances_Å": {"Ta–N": 2.046}, "bond_order": 0.86, "relaxed_force_constant_N_per_m": 274, "ligand's_intrinsic_charge_e": -0.33}, {"ligand": "NEtMe", "count": 1, "distances_Å": {"Ta–N": 2.056}, "bond_order": 0.84, "relaxed_force_constant_N_per_m": 263, "ligand's_intrinsic_charge_e": -0.36}, {"ligand": "OH", "count": 1, "distances_Å": {"Ta–O": 1.953}, "bond_order": 0.86, "relaxed_force_constant_N_per_m": 302, "ligand's_intrinsic_charge_e": -0.42}], "angles_degrees": {"N–Ta–N": [91, 94, 111, 168], "N–Ta–O": [82, 87, 115, 133]}, "centre's_charge_e": {"intrinsic": 1.6, "Bader": 2.75}, "dipole_moment_D": 1.88, "highest_filled_level_eV": -5.48, "orbital_gap_eV": 5.12, "zero_point_energy_kJ_per_mol": 1195.5, "entropy_at_298_K_J_per_mol_K": 729, "strongest_harmonic_infrared_bands_[cm⁻¹,km/mol]": [[1021, 278], [2962, 187], [2978, 260], [3008, 138], [3121, 168]], "atoms_Å": "Ta 0.000 0.000 0.000; C -0.391 3.601 -1.148; C 0.481 3.005 -0.054; N 0.989 1.678 -0.384; C 2.178 1.767 -1.211; H -1.276 2.981 -1.304; H -0.721 4.606 -0.875; H 0.144 3.672 -2.097; H 1.335 3.667 0.140; H -0.095 2.941 0.867; H 2.977 2.291 -0.670; H 1.995 2.322 -2.139; H 2.534 0.776 -1.481; C -3.505 0.366 2.050; C -2.484 1.315 1.438; N -1.119 0.825 1.502; C -0.557 1.043 2.816; H -3.539 -0.561 1.476; H -3.267 0.122 3.088; H -4.502 0.812 2.036; H -2.752 1.483 0.396; H -2.539 2.288 1.949; H -0.506 2.115 3.059; H 0.454 0.642 2.882; H -1.154 0.568 3.607; C 2.895 -2.171 -2.139; C 1.441 -2.267 -1.694; N 0.752 -0.995 -1.635; C 0.430 -0.511 -2.958; H 2.992 -1.735 -3.134; H 3.351 -3.164 -2.170; H 3.468 -1.556 -1.443; H 0.906 -2.950 -2.374; H 1.410 -2.729 -0.706; H -0.044 0.472 -2.910; H 1.317 -0.405 -3.594; H -0.258 -1.190 -3.489; C -0.872 -2.737 1.474; C 0.532 -2.356 1.896; N 1.026 -1.183 1.215; C 2.422 -0.941 1.492; H -1.203 -3.628 2.010; H -1.578 -1.933 1.686; H -0.913 -2.958 0.404; H 0.561 -2.189 2.984; H 1.215 -3.198 1.703; H 2.594 -0.792 2.567; H 2.777 -0.050 0.973; H 3.044 -1.790 1.175; O -1.755 -0.147 -0.845; H -1.799 -0.637 -1.665"}}, {"species": "HNEtMe", "name": "ethylmethylamine", "formula": "C3H9N", "smiles": "CCNC", "spin": "singlet"}], "run_times": ["search over shapes, conformers and spins, with the learned potential OrbMol-v2, 4 runs (3 to 61 atoms): 13 to 1,913 s each on 4 vCPUs (AMD EPYC).", "PBE0-D3(BJ) relaxations and vibrations, in the DFT code, 2 runs (51 to 61 atoms): 1,493 to 1,840 s each on 32 vCPUs (AMD EPYC).", "single points in four functionals, with PBE0's charges and bond orders, in the DFT code, 3 runs (51 to 64 atoms): 399 to 695 s each on 32 vCPUs (AMD EPYC).", "PBE0-D3(BJ) relaxations and vibrations, in the DFT code, 2 runs (3 to 13 atoms): 7 to 25 s each on 4 vCPUs (AMD EPYC).", "single points in four functionals, with PBE0's charges and bond orders, in the DFT code, 2 runs (3 to 13 atoms): 13 to 39 s each on 4 vCPUs (AMD EPYC).", "PBE0 single points without and with spin–orbit coupling, in the DFT code, 2 runs (61 to 64 atoms): 61 to 65 s each on 32 vCPUs (AMD EPYC).", "PBE0 single points without and with spin–orbit coupling, in the DFT code, 2 runs (3 to 13 atoms): 3 to 6 s each on 4 vCPUs (AMD EPYC).", "PBE0 single points without and with spin–orbit coupling, in the DFT code (51 atoms): 70 s on 16 vCPUs (AMD EPYC).", "search for the saddle point, with the learned potential OrbMol-v2 (64 atoms): 7,515 s on 4 vCPUs (AMD EPYC).", "PBE0-D3(BJ) saddle search and vibrations, in the DFT code (64 atoms): 1,309 s on 32 vCPUs (AMD EPYC)."]}